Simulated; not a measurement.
{"formula": "Sc2VCo3", "space_group": "P6_3/mmc", "property": "orbital make-up of the electronic states", "method": {"name": "r²SCAN, with Löwdin's projections of the states", "program": "our DFT code", "known_error": "In our tests on 61 crystals, our DFT code and VASP agreed within 0.05 eV on a centre and 1 point on a share nine times in ten, but another choice of orbitals often changes a share by 10 to 60% of itself, and typically moves a centre by 0.1 eV, or by 0.3 for an early metal's d and 0.7 for a metal's p."}, "notes": ["Our DFT code projects the states on free atoms' orbitals, made orthogonal by Löwdin's method, and our own script averages over energy, so counts and shares are approximate.", "A shell's centre is the mean energy of the middle 80% of its filled states, over all its element's atoms, and its marks are the means around their 10% and 90% points. Its count includes its share of the bonds, so a formally empty shell has one too.", "Energies are from the Fermi level, and states are counted down to −12 eV, or −17 for Sc 3d and V 3d. A shell may have gaps between its marks, so its centre is a mean and needn't be a level. Weight in a distant band can pull a mark far out, and the centre too.", "Densities of states are of both spins, and are converged to about 5%, except beside narrow peaks and in dips. Those at the Fermi level are averaged over about 0.1 eV, so beside a steep edge they take in its tail.", "The rest of the states lies in shells that aren't named, such as most elements' outer s, or in no orbital, as between the atoms. Most metals' empty p shells aren't projected on, so their neighbours' counts and shares take in part of that weight.", "The d shell of Sc is wide enough to take in part of the neighbours' states, so its weight in the filled states and at the Fermi level can be too high.", "The remaining notes are on the crystal's structure and ground state.", "r²SCAN puts the magnetic metals Cr, Fe and Co too low in energy beside many of their compounds, so one that has been made can seem unstable, most of all where that element is among its competing phases."], "caution": "The crystal's structure or ground state is in some doubt; see the notes after the results.", "values": {"filled_shells": {"Sc 3d": {"electrons_per_atom": 2.0, "centre_eV": -2.01, "lower_mark_eV": -3.8, "upper_mark_eV": -0.5}, "V 3d": {"electrons_per_atom": 4.0, "centre_eV": -2.01, "lower_mark_eV": -3.6, "upper_mark_eV": -0.5}, "Co 3d": {"electrons_per_atom": 7.9, "centre_eV": -1.94, "lower_mark_eV": -3.3, "upper_mark_eV": -0.7}}, "states_at_the_fermi_level_per_eV_per_atom": 0.8, "mean_states_per_eV_per_atom_in_ranges_from_the_fermi_level": {"−1.5 to 0 eV": 1.27, "−0.3 to 0 eV": 0.72, "0 to 0.3 eV": 0.91, "0 to 1.5 eV": 1.01}, "shares_at_the_fermi_level_percent": {"Co 3d": 45, "V 3d": 21, "Sc 3d": 20, "the rest": 14}, "states_at_the_fermi_level_per_eV_per_atom_of_its_element": {"Sc 3d": 0.48, "V 3d": 1.03, "Co 3d": 0.72}}, "structure": {"cell": {"a": 5.041, "c": 7.51}, "sites": [["Sc", "4f", "1/3", "2/3", 0.0608], ["V", "2a", 0, 0, 0], ["Co", "6h", 0.8285, 0.657, 0.25]], "relaxed_in": "r²SCAN", "starting_structure": "a calculated one from the Alexandria database"}, "ground_state": {"method": "r²SCAN", "program": "our DFT code", "energy_above_hull_meV_per_atom": 57, "magnetic_order": "antiferromagnetic", "kind_of_order_is_decided_in_this_method": false}, "notes_on_the_results": {"notes": ["Within 1.5 eV of the Fermi level the density of states, per eV and atom and averaged over about 0.1 eV, is highest (1.83) at the lower end of that range. Within 1.5 eV of the Fermi level it is lowest (0.56) at +0.70 eV.", "The remaining notes are on the crystal's structure and ground state.", "The magnetic order is undecided, since the lowest states are too close to rank with confidence. DFT often gives a metal weak moments that the real one lacks, so this one's may not be real."]}, "run_times": {"this_property": ["Our DFT code, r²SCAN single point with density of states (12 atoms, 320 k-points, 2,025-point k-mesh for the density of states, spin-polarised): 83 s on 16 vCPUs (AMD EPYC)."]}}